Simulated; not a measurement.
{"formula": "KInBr4", "space_group": "Pnna", "property": "electric field gradients and quadrupole couplings", "method": {"name": "r²SCAN+rVV10", "program": "dft", "known_error": "In our tests on 74 crystals, 83 quadrupole couplings of various elements lay typically 10% from the measured ones, and within 25% four times in five, though small ones can be far off."}, "notes": ["The gradients are for atoms at rest. Vzz is the tensor's principal value of largest size. A coupling is the size of eQVzz/h, for the isotope's tabulated quadrupole moment Q (Stone, IAEA, INDC(NDS)-0833, 2021). A site's number counts its element's sites in the structure's order.", "Spin–orbit coupling is left out, which can move the gradients at and beside In. In our tests it moved some heavy elements' by next to nothing, and Bi's in Bi₂Se₃ by over half.", "The remaining notes are on the crystal's structure and ground state.", "The gap of a halide in r²SCAN+rVV10 is typically 25 to 35% too narrow, by our tests."], "values": {"sites": {"K": {"Vzz_1e21_V_per_m2": -0.28, "asymmetry": 0.75, "isotope": "39K", "quadrupole_coupling_size_MHz": 0.411, "highest_NQR_line_MHz": 0.224}, "In": {"Vzz_1e21_V_per_m2": -3.6, "asymmetry": 0.39, "isotope": "115In", "quadrupole_coupling_size_MHz": 67.2, "highest_NQR_line_MHz": 11.1}, "Br1": {"Vzz_1e21_V_per_m2": 35.8, "asymmetry": 0.08, "Vzz_axis": "towards a neighbouring In", "isotope": "79Br", "quadrupole_coupling_size_MHz": 268, "highest_NQR_line_MHz": 134}, "Br2": {"Vzz_1e21_V_per_m2": 35.2, "asymmetry": 0.15, "Vzz_axis": "towards a neighbouring In", "isotope": "79Br", "quadrupole_coupling_size_MHz": 263, "highest_NQR_line_MHz": 132}}}, "structure": {"cell": {"a": 7.864, "b": 10.199, "c": 10.325}, "sites": [["K", "4d", 0.177, 0.25, 0.25], ["In", "4c", 0.25, 0, 0.6793], ["Br", "8e", 0.0049, 0.546, 0.3208], ["Br", "8e", 0.1521, 0.6923, 0.9549]], "relaxed_in": "r²SCAN+rVV10", "starting_structure": "a measured one from the Crystallography Open Database"}, "ground_state": {"method": "r²SCAN+rVV10", "program": "dft", "energy_above_hull_meV_per_atom": 0, "magnetic_order": "none"}, "notes_on_the_results": {"notes": ["By Löwdin's projections, Br1's p orbital along the axis of Vzz holds 1.60 electrons, and the two across it 1.92 each on average; Br2's p orbital along the axis of Vzz holds 1.59 electrons, and the two across it 1.92 each on average. These counts move charge from anions to cations, so they compare only between sites with like neighbours, and to about 0.03 electron. In our tests such counts followed large changes of a gradient, but not always those of about 10%."]}, "run_times": {"this_property": ["r²SCAN+rVV10 single point with electric field gradients (24 atoms, 54 k-points): 16 s on 16 vCPUs (AMD EPYC).", "r²SCAN+rVV10 single point (24 atoms, 54 k-points): 21 s on 16 vCPUs (AMD EPYC).", "Together these used 9.9 vCPU-minutes."]}}